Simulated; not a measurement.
{"formula": "CsRb2HgH5", "space_group": "I4/mcm", "property": "spin–orbit splittings at the band edges", "method": {"name": "r²SCAN with spin–orbit coupling", "program": "dft", "known_error": "In our tests on 11 semiconductors with no atom heavier than tellurium, r²SCAN's split-off energies were typically 5% under the measured ones (in Carrier and Wei, arXiv:cond-mat/0403409), while its gaps are usually too narrow, and its spin splittings have had only one test against measurement (Sakano et al., arXiv:1205.3005)."}, "notes": ["The bands, and so the gap, were made self-consistent with spin–orbit coupling, with no atom moved.", "The crystal has an inversion, which with time reversal keeps every level twofold, so no band's spins are split.", "Coordinates of k are in the reciprocal axes of the conventional cell.", "The remaining notes are on the crystal's structure and ground state.", "The gap in r²SCAN is typically 20 to 30% too narrow, by our tests."], "structure": {"cell": {"a": 8.109, "c": 12.242}, "sites": [["Cs", "4a", 0, 0, 0.25], ["Rb", "8h", 0.1803, 0.6803, 0], ["Hg", "4b", 0, 0.5, 0.25], ["H", "4c", 0, 0, 0], ["H", "16l", 0.1249, 0.6249, 0.3395]], "relaxed_in": "r²SCAN", "starting_structure": "a calculated one from the Alexandria database"}, "values": {"r²SCAN_gap_without_the_coupling_eV": 3.27, "r²SCAN_gap_with_the_coupling_eV": 3.27, "valence_top_at": "Γ", "conduction_bottom_at": "near k = (0.25, 0, 0)", "valence_spin_splitting_meV": 0, "valence_spin_splitting_coefficient_α_eV_Å": 0, "conduction_spin_splitting_meV": 0, "conduction_spin_splitting_coefficient_α_eV_Å": 0}, "ground_state": {"method": "r²SCAN", "program": "dft", "energy_above_hull_meV_per_atom": 0, "magnetic_order": "none"}, "notes_on_the_results": {"notes": ["Without the coupling, neither edge is a threefold level that lies clear of the other bands, so no split-off energy is given."]}, "run_times": {"this_property": ["r²SCAN+SOC single point with band energies (18 atoms, 3×3×3 k-mesh, with a search for the band edges over many further k-points): 11 s on 16 vCPUs (Intel Xeon)."]}}